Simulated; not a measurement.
{"formula": "Ti6PtAu", "space_group": "Pm-3", "property": "plasma frequency and Fermi velocity", "method": {"name": "r²SCAN", "program": "The DFT code and BoltzTraP2 26.3.1", "known_error": "In our tests on 28 metals, its plasma frequencies missed the measured ones by 13% in the median and were mostly too high, most of all in the magnets Fe and FeSn, at 1.7 and 2.6 times the measured."}, "notes": ["BoltzTraP2 interpolated the bands from 980 irreducible k-points. The sums over the Fermi surface are at 300 K, without spin–orbit coupling, averaged over magnetic domains. The plasma frequency is Drude's, unscreened. All electrons are taken to have one mean free path λ, which isn't calculated. Correlations that make electrons heavier are left out.", "These are the figures of the magnetic order that is given, and can change much with that order."], "caution": "The crystal's structure or ground state is in some doubt; see the notes after the results.", "structure": {"cell": {"a": 5.059}, "sites": [["Ti", "6f", 0.2442, 0, 0.5], ["Pt", "1a", 0, 0, 0], ["Au", "1b", 0.5, 0.5, 0.5]], "relaxed_in": "r²SCAN", "starting_structure": "a calculated one from the Materials Project"}, "values": {"plasma_frequency_eV": 2.24, "rms_fermi_velocity_1e5_m_per_s": 2.05, "resistivity_times_mean_free_path_1e-16_ohm_m2": 21.8}, "ground_state": {"method": "r²SCAN", "program": "dft", "energy_above_hull_meV_per_atom": 2, "magnetic_order": "antiferromagnetic"}, "notes_on_the_results": {"notes": ["On their own k-mesh, these sums have 0.73 states per eV and atom at the Fermi level.", "The remaining notes are on the crystal's structure and ground state.", "DFT often gives a metal weak moments that the real one lacks, so this one's may not be real."]}, "run_times": {"this_property": ["r²SCAN single point with band energies, 8 runs (16 atoms, 7×7×7 k-mesh, spin-polarised): from 43 s (bands at 56 k-points) to 2.1 min (bands at 320 k-points) on 16 vCPUs (AMD EPYC), summing to 12 min.", "BoltzTraP2, band interpolation and Boltzmann transport, 4 runs (16 atoms, 20 bands): from 4 s (56 irreducible k-points) to 8 s (980 irreducible k-points) on 4 vCPUs (AMD EPYC), summing to 23 s.", "Together these used 3.1 vCPU-hours."]}}